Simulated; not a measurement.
{"formula": "AgVOF4", "space_group": "P2_1/c", "property": "relaxed structure and formation energy", "method": {"name": "r²SCAN", "program": "dft", "known_error": "On oxides and halides in our tests, it missed measured formation enthalpies by 0.07 eV per atom and volumes by 1% on average. Its competing phases and elements may have used any of our builds. Put on one zero, their energies agreed within 0.13 meV per atom in nine of ten, but about one magnetic run in fifty ended in another state."}, "notes": ["The hull is built from a list of measured and predicted phases of these elements, in the same method. Most of those were relaxed by a learned potential and then loosely by DFT, which in a few left the potential's cell as it was.", "In our tests the cohesive energies of 22 transition metals missed by 0.4 eV per atom on average, and a compound carries its elements' errors in proportion.", "A label such as F1 counts that element's sites, in the structure's order.", "The formation energy is relative to fcc Ag, bcc V, O₂ molecules and F₂ molecules.", "r²SCAN puts Cu's and Ag's filled d levels too high, so such a compound's gap is typically 1 to 2 eV too narrow, and can close."], "caution": "Some of these results are doubtful; see the notes after them.", "structure": {"cell": {"a": 5.439, "b": 4.912, "c": 13.811, "beta": 98.48}, "sites": [["Ag", "4e", 0.1739, -0.0317, 0.4159], ["V", "4e", 0.3412, -0.0018, 0.1419], ["O", "4e", 0.1693, 0.7036, 0.5712], ["F", "4e", 0.1163, 0.2126, 0.1878], ["F", "4e", 0.3894, 0.2217, 0.5599], ["F", "4e", 0.3507, 0.1094, 0.8717], ["F", "4e", 0.3809, 0.6748, 0.7592]], "relaxed_in": "r²SCAN", "before_relaxation": {"source": "a calculated one from the Materials Project", "space_group": "P2_1/c", "cell": {"a": 5.735, "b": 5.185, "c": 14.096, "beta": 99.62}, "sites": [["Ag", "4e", 0.1538, 0.0656, 0.3876], ["V", "4e", 0.3231, 0.0556, 0.1425], ["O", "4e", 0.149, 0.6542, 0.5819], ["F", "4e", 0.1085, 0.246, 0.1994], ["F", "4e", 0.3204, 0.173, 0.5579], ["F", "4e", 0.3863, 0.0337, 0.8839], ["F", "4e", 0.4013, 0.6056, 0.7619]]}}, "values": {"formation_energy_eV_per_atom": -2.466, "energy_above_hull_meV_per_atom": 0, "cohesive_energy_eV_per_atom": 4.45, "band_gap_eV": 1.8, "gap_is_direct": true, "least_direct_gap_eV": 1.8, "density_g_per_cm3": 4.56, "volume_Å3_per_atom": 13.04, "magnetic_order": "none", "dimensions_of_bonding": 3, "is_polar": false, "nearest_neighbours_Å": {"V–O": 1.59, "V–F": 1.79, "Ag–F": 2.34}, "neighbours": {"Ag": "5 F at 2.34 to 2.68 Å and 2 O at 2.49 and 2.51 Å [1 more F at 3.09 Å]", "V": "1 O at 1.59 Å and 5 F (4 at 1.79 to 1.83 and 1 at 2.47 Å) [VOF₄ square pyramid]", "O": "1 V at 1.59 Å and 2 Ag at 2.49 and 2.51 Å", "F1 and F3": "1 V at 1.79 to 1.80 Å and 1 Ag at 2.34 to 2.40 Å (V–F–Ag 122 to 134°)", "F2": "1 V at 1.83 Å and 2 Ag at 2.49 and 2.53 Å", "F4": "2 V at 1.81 and 2.47 Å and 1 Ag at 2.68 Å"}, "shortest_distances_of_other_pairs_Å": {"Ag–Ag": 3.22, "Ag–V": 3.63}, "lowest_mixture_of_other_formulas": [{"formula": "AgVF6", "space_group": "R-3", "share_of_atoms": 0.635, "formation_energy_eV_per_atom": -2.557, "structure_is_from": "Alexandria"}, {"formula": "Ag2VO3F", "space_group": "P2_1/c", "share_of_atoms": 0.222, "formation_energy_eV_per_atom": -1.676, "structure_is_from": "the Materials Project"}, {"formula": "V2O3F4", "space_group": "C2/c", "share_of_atoms": 0.143, "formation_energy_eV_per_atom": -2.771, "structure_is_from": "our own calculations"}], "energy_above_that_mixture_meV_per_atom": -75}, "notes_on_the_results": {"notes": ["DFT reaches this structure both by itself and after a learned potential has taken the relaxation's first steps. No distortion of lower symmetry was looked for, except any that an order of spins or orbitals brings, so the crystal may be unstable against one.", "The crystal's relaxation moved far from the starting structure.", "Through its 2 O and 5 F, Ag shares edges with 2 Ag and 1 V, and corners with 6 V. Through its 1 O and 5 F, V shares an edge with 1 Ag, and corners with 6 Ag and 2 V (V–F–V 141°).", "Another structure of this formula, one from the Materials Project in space group P2_1/c too, is level with the crystal, and has nearly the same volume.", "No moments survive from a start with parallel spins.", "The band gap is direct, at the zone-boundary point k = (0.5, 0, 0). The conduction bands are as low at a point near k = (0.42, 0.39, 0.25), to within 0.01 eV. Here k is in the reciprocal axes of the conventional cell."]}, "run_times": {"relaxation_and_ground_state": ["The learned potential PET-OMat, first guess at the structure, which DFT may not use (28 atoms): 17 s on 4 vCPUs (AMD EPYC).", "r²SCAN single point, 3 runs (28 atoms): from 8 s to 12 s (both of those: 24 k-points, spin-polarised) on 16 vCPUs (AMD EPYC), summing to 31 s.", "r²SCAN relaxation, 3 runs (28 atoms): from 7 s (32 k-points, 2 steps) to 26 s (24 k-points, 15 steps) on 16 vCPUs (AMD EPYC), summing to 46 s.", "r²SCAN single point with band energies, 2 runs (28 atoms, 32 k-points): 9 s (bands at 37 k-points) and 12 s (bands at 72 k-points) on 16 vCPUs (AMD EPYC).", "Together these used 27 vCPU-minutes."]}}